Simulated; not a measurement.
{"material": "rutile TiO₂ with 2 In for Ti and 1 O vacancy in 24 formula units, in the lowest arrangement found, stress-free", "wanted": "its energy against competing phases", "series": ["rutile TiO₂ with 2 M for Ti and 1 O vacancy in 24 formula units, in the lowest arrangement found, stress-free: M changes", "rutile TiO₂ with n times 2 In for Ti and 1 O vacancy, in the lowest arrangement found, stress-free: the share changes"], "method": "Plane-wave PAW DFT in VASP 6.6.1 (a patched build, r10), at 0 K and without spin, in a neutral periodic cell, Ti₂₂In₂O₄₇. It has a cutoff of 600 eV, mostly the GW potentials, a correction for Pulay stress, and 4 k-points, moved a quarter of a step off Γ. The learned potential PET-MAD relaxed all 100 distinct arrangements of the added and missing atoms. It then searched for distortions from 222 shaken starts, and PBEsol relaxed its lowest 7 minima and went on from the lowest. The arrangements had two searches, of which the second and longer favoured symmetric ones, and replaced the first only if PBEsol put it 3 meV per formula unit lower. As the cell repeats, its added In atoms form endless rows of sites under 4.7 Å apart. Each functional relaxed the atoms and the lattice itself, and went on downhill wherever a vibration at Γ was unstable, alone or with a strain, whose stiffness was taken from the learned potential. So only distortions with this cell's period were tried. Each other phase has its own search and relaxations, in a cell and on a k-mesh of its own. HSE06's energies are for the r²SCAN+rVV10 structures, as PBEsol's on a fine k-mesh plus the hybrid's change from it on a coarse one.", "definitions": "A formula unit is that of the undoped host, TiO₂, with its share of any added or missing atoms. Energies have no zero-point or thermal part, and no surfaces. A cell's framework is the bonds of the cations on Ti's sites, up to 1.3 times each one's mean length. The cell counts as its phase while it keeps most of the ideal framework's bonds, gains few others, and keeps roughly its shape, so it may be tilted, distorted, or rebuilt around a dopant. Coordinations are Hoppe's effective ones.", "known_errors": ["Against measurements, where the first method is judged by marks that were set beforehand.", "The enthalpy from undoped rutile to anatase, brookite and α-PbO₂-type TiO₂, in r²SCAN+rVV10, PBEsol, the LDA and HSE06: 3 changes are off by 169%, 287%, 240% and 305% of their mean size (mark 50%); the sign is right in 0, 0, 0 and 0 of 3 (mark 100%). That misses.", "Every method here puts undoped anatase, brookite and α-PbO₂-type TiO₂ below rutile, though all three are measured to lie above it.", "In four cases, finer k-meshes moved these energies by up to 1.5 meV per formula unit (6% of that difference), and HSE06's by up to 4 meV (1% of that one).", "A doped cell is one arrangement, and not an average over them. So the arrangement, and the cell's shape, can decide the sign of a change, and of a trend with the share.", "The learned potential slightly favours polar forms. Of the first 135 cells that were searched again from another seed, two ended lower, by 1 and 4 meV per formula unit. "], "the anatase phase's energy over the rutile one's, in meV per formula unit": {"r²SCAN+rVV10": 11.5, "PBEsol": -44.2, "LDA": -19.7, "HSE06": -72.5, "methods_agree_on_the_sign": "no"}, "changes": {"from": "rutile TiO₂, stress-free", "the anatase phase's energy over the rutile one's, in meV per formula unit": {"r²SCAN+rVV10": 15.8, "PBEsol": 18.6, "LDA": 14.9, "HSE06": 18.8, "methods_agree_on_the_sign": "yes"}}, "each_phase_in_r²SCAN+rVV10": {"rutile": {"space_group": "P1", "a_b_c_A": [4.614, 4.615, 2.992], "volume_per_formula_unit_A3": 31.84, "mean_bond_A_and_coordination": {"Ti": [1.941, 5.6], "In": [2.133, 6.0]}, "framework's_bonds": {"ideal": 141, "lost": 0, "new": 0}, "largest_shift_from_an_ideal_site_A": 0.37, "HSE06_gap_eV": 3.66}, "anatase": {"space_group": "Pm", "a_b_c_A": [3.78, 3.775, 9.737], "volume_per_formula_unit_A3": 34.73, "mean_bond_A_and_coordination": {"In": [2.092, 5.2], "Ti": [1.941, 5.8]}, "framework's_bonds": {"ideal": 141, "lost": 0, "new": 0}, "largest_shift_from_an_ideal_site_A": 0.58, "HSE06_gap_eV": 3.83}}, "run_times": ["a search with the learned potential PET-MAD, 2 runs (71 atoms): 801 to 1,197 s each on 16 vCPUs (AMD EPYC).", "a search with the learned potential PET-MAD, 2 runs (71 atoms): 946 to 1,165 s each on 32 vCPUs (AMD EPYC, Intel Xeon).", "PBEsol relaxation in VASP, 32 runs (71 atoms): 407 to 2,233 s each on 32 vCPUs (AMD EPYC, Intel Xeon).", "PBEsol forces on displaced atoms in VASP, 80 runs (71 atoms): 1,910 to 6,122 s each on 32 vCPUs (AMD EPYC, Intel Xeon).", "forces on displaced atoms in VASP, with no result as it passed its time limit: 9,004 s on 32 vCPUs (Intel Xeon).", "r²SCAN+rVV10 relaxation in VASP, 8 runs (71 atoms): 1,906 to 4,718 s each on 32 vCPUs (AMD EPYC, Intel Xeon).", "PBEsol permittivity and Born charges by perturbation theory in VASP, 5 runs (71 atoms): 6,145 to 23,573 s each on 32 vCPUs (AMD EPYC, Intel Xeon).", "r²SCAN+rVV10 forces on displaced atoms in VASP, 36 runs (71 atoms): 1,310 to 4,960 s each on 32 vCPUs (AMD EPYC, Intel Xeon).", "r²SCAN+rVV10 relaxation under constant forces in VASP, 11 runs (71 atoms): 1,665 to 5,406 s each on 32 vCPUs (AMD EPYC, Intel Xeon).", "r²SCAN+rVV10 levels on a fine mesh in VASP (71 atoms): 3,383 s on 32 vCPUs (AMD EPYC).", "PBEsol relaxation under constant forces in VASP, 11 runs (71 atoms): 515 to 1,556 s each on 32 vCPUs (AMD EPYC, Intel Xeon).", "PBEsol levels on a fine mesh in VASP, 3 runs (71 atoms): 1,574 to 3,385 s each on 32 vCPUs (AMD EPYC).", "LDA relaxation in VASP, 7 runs (71 atoms): 633 to 2,146 s each on 32 vCPUs (AMD EPYC, Intel Xeon).", "LDA forces on displaced atoms in VASP, 27 runs (71 atoms): 947 to 3,378 s each on 32 vCPUs (AMD EPYC, Intel Xeon).", "LDA permittivity and Born charges by perturbation theory in VASP, 2 runs (71 atoms): 6,932 to 9,228 s each on 32 vCPUs (AMD EPYC, Intel Xeon).", "LDA relaxation under constant forces in VASP, 7 runs (71 atoms): 1,209 to 1,996 s each on 32 vCPUs (AMD EPYC, Intel Xeon).", "LDA levels on a fine mesh in VASP (71 atoms): 3,259 s on 32 vCPUs (AMD EPYC).", "HSE06 single point in VASP, 2 runs (71 atoms): 4,842 to 5,007 s each on 32 vCPUs (AMD EPYC, Intel Xeon).", "dielectric-dependent hybrid single point in VASP (71 atoms): 5,255 s on 32 vCPUs (AMD EPYC)."]}